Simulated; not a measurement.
{"formula": "Y2Cr2O7", "space_group": "I4_1/a", "property": "lattice thermal conductivity", "of": {"temperature_K": 600}, "method": {"name": "the phonons' Boltzmann equation with three-phonon, four-phonon and isotope scattering but none by spins, and wave-like tunnelling between branches, on forces from r²SCAN+U", "program": "The DFT code, phono3py 4.13 and FourPhonon 1.3, with our own scripts for the force constants", "known_error": "Our test against measurement left out runs that failed such a check."}, "notes": ["The crystal is taken as perfectly ordered, and any mixing of its elements on one kind of site, as in a solid solution, would usually lower the conductivity, and greatly if their masses differ widely.", "The forces are those of the ferromagnetic state that was calculated, at 0 K. Heat that the spins carry is left out, and so is their scattering of phonons. That scattering would lower the lattice's part, above all where the spins are disordered. In our test at 300 K, MnF₂, MnO and MnTe, and NiO and Fe₂O₃ with a U, came out at 0.7 to 1.4 times their measured conductivities, but Cr₂O₃ at 3.4 times.", "Wavevectors q are in the reciprocal axes of the conventional cell.", "The remaining notes are on the crystal's structure and ground state.", "r²SCAN+U can choose the wrong magnetic order, or give one to a crystal that really has none."], "caution": "Some of these results are doubtful; see the notes after them.", "values": {"conductivity_W_per_m_K": null}, "structure": {"origin_choice": 2, "cell": {"a": 7.036, "c": 9.936}, "sites": [["Y", "8c", 0, 0, 0], ["Cr", "8d", 0, 0, 0.5], ["O", "4a", 0, 0.25, 0.125], ["O", "8e", 0, 0.25, 0.422], ["O", "16f", 0.2021, 0.0471, 0.6306]], "relaxed_in": "r²SCAN+U (U = 1 eV on Cr)", "starting_structure": "a calculated one from the Alexandria database"}, "ground_state": {"method": "r²SCAN+U", "program": "dft", "energy_above_hull_meV_per_atom": 38, "magnetic_order": "ferromagnetic"}, "notes_on_the_results": {"notes": ["The conductivity isn't settled, since the fitted force constants miss the cubic forces by 34.4%, where the limit is 25%. That is a failure of the fit, which in a magnet or a metal can come of the electrons changing their state as the atoms move.", "Its phonons' widths are on average 17.9% of their frequencies, counting none as over 100%, where we trust this perturbation theory only up to 8%. The solution itself came to 1.47 W/(m K), as a mean over directions. That and the figures below may be far off, and count as no values. In our tests, crystals that were too anharmonic mostly came out at 0.4 to 0.9 times their measured conductivities, but CuI at 4 times. The force constants were fitted to the forces in 64 randomly displaced supercells, with Born charges found by perturbation theory with PBEsol+U, on the crystal as relaxed in that, with a U of 2.8 eV on Cr.", "By direction, the solution came to 1.51 W/(m K) in the plane of a and b, and 1.41 along c.", "The heat capacity is 3.45 MJ/(m³ K). In displacements as large as classical thermal motion's, the cubic forces are 22% of the harmonic ones. The strongest bonds set that figure, which says little of a loosely held atom. Over all the modes, most of which carry little heat, the phonons' widths are on average 17.9% of their frequencies. Four-phonon collisions make 27% of the scattering of those that carry the heat.", "Half of the heat is carried by phonons below 149 cm⁻¹, and nine tenths below 436, in a spectrum that reaches 708. Half is carried by free paths of over 0.46 nm, in modes that hold 3.2% of the heat capacity. Half is carried by phonons that are faster than 2.7 km/s, and half by those that live longer than 0.19 ps. These medians follow whichever modes still carry the heat, so more scattering can raise them.", "By frequency, in steps of 100 cm⁻¹ from zero, the shares of the heat are 42, 20, 14, 11, 7 and 4%, with 2% above 600. By branch, counted from the lowest at each wavevector, the first 6 carry 5, 12, 2, 2, 6 and 17%, and the other 60 together 57%.", "These are the 8 modes with the largest shares of the heat on this mesh of 250 wavevectors, each with its number of equivalent wavevectors, its frequency, speed and lifetime, and their joint share: branch 2 at q = (1/5, 0, 0), ×4, 43 cm⁻¹, 4.0 km/s, 3.4 ps, 7.2%; branch 6 at q = (1/5, 0, 1/5), ×8, 86 cm⁻¹, 6.4 km/s, 0.82 ps, 7.2%; branch 6 at q = (1/5, 0, 0), ×4, 71 cm⁻¹, 6.7 km/s, 1.1 ps, 6.7%; branch 5 at q = (0, 0, 1/5), ×2, 55 cm⁻¹, 7.9 km/s, 1.2 ps, 3.1%; branch 6 at q = (1/5, 1/5, 0), ×4, 100 cm⁻¹, 5.6 km/s, 0.58 ps, 2.0%; branch 2 at q = (0, 0, 1/5), ×2, 27 cm⁻¹, 3.7 km/s, 3.2 ps, 1.9%; branch 1 at q = (0, 0, 1/5), ×2, 27 cm⁻¹, 3.7 km/s, 3.2 ps, 1.9%; branch 1 at q = (1/5, 0, 0), ×4, 38 cm⁻¹, 3.8 km/s, 0.63 ps, 1.2%. The modes nearest Γ also stand for the longer waves that the mesh misses, so their shares, and those of the lowest frequencies, depend on the mesh. The four-phonon rates are sampled at random, so the lifetime and share of a mode that is scattered mostly that way can be far off.", "It would be 20% higher without four-phonon scattering, the same with one isotope of each element, and the same by relaxation times. Tunnelling between modes gives 72% of it, or 1.1 W/(m K), which is left out of the shares of the heat above. Our own correction for the longest sound waves, which phono3py's mesh samples poorly, gives 4% of the conductivity. In grains of 100 nm, whose walls scatter every phonon, it is 1.46 W/(m K), or 99% as much. That includes 1.1 W/(m K) of tunnelling, which was calculated again with the walls' scattering added to the modes' widths. Of the heat in those grains, tunnelling aside, half is carried below 154 cm⁻¹ and nine tenths below 445, and the lowest three branches carry 17%. With tunnelling, the conductivity within such a grain is 1.49 W/(m K) along a, 1.49 along b and 1.39 along c. Tunnelling isn't calculated again for the mean values without four-phonon scattering and with one isotope of each element, but is held at 1.1 W/(m K).", "By the fitted force constants, the lowest optical mode at Γ is 47 cm⁻¹, with 89% of its kinetic energy on Y; and the lowest mode of the waves that double the cell, at q = (1/2, 0, 1/2), is 52 cm⁻¹, with 98% of its kinetic energy on Y. A mode can be low because its atoms are heavy, so these shares needn't show which atom is held most loosely.", "At 600 K its phonons are strongly damped. Heat then also shifts their frequencies, which is left out, and can change the value by a third or more.", "A separate calculation of its harmonic spectrum, by frozen waves, found no imaginary mode at its own wavevectors.", "The remaining notes are on the crystal's structure and ground state.", "Learned potentials relaxed some other structures of this formula and put them higher, and DFT didn't calculate them, so one may still be lower.", "In our tests on oxides of tetravalent or pentavalent Cr, so narrow a gap in r²SCAN with a U was typically a quarter of HSE06's. So it may be several times too narrow, though the only one that we could set against measurement was too wide."]}, "run_times": {"this_property": ["Drawing of randomly displaced supercells: 2 s on 4 vCPUs (AMD EPYC).", "r²SCAN+U single point, 68 runs (spin-polarised): from 65 s (66 atoms, 24 k-points) to 18 min (66 atoms, 32 k-points) on 16 vCPUs, summing to 7.3 h.", "PBEsol+U single point, 10 runs (22 atoms, spin-polarised): from 5 s (3×3×3 k-mesh, light settings) to 79 s (4×4×4 k-mesh) on 4 vCPUs (Intel Xeon), summing to 5.1 min.", "PBEsol+U single point (22 atoms, 6×6×6 k-mesh, spin-polarised): 12 s on 16 vCPUs (AMD EPYC).", "PBEsol+U search for the lowest filling of the orbitals, 2 runs (22 atoms, 2×2×2 k-mesh, spin-polarised, light settings): 6 to 81 s each on 4 vCPUs (Intel Xeon).", "PBEsol+U relaxation, 2 runs (22 atoms, spin-polarised): 12 s (4×4×4 k-mesh, 7 steps) and 14 s (192 k-points, 2 steps) on 16 vCPUs (AMD EPYC).", "PBEsol+U single point with band energies, 3 runs (22 atoms, 192 k-points, spin-polarised): from 11 s (bands at 29 k-points) to 59 s (bands at 78 k-points) on 16 vCPUs, summing to 83 s.", "PBEsol+U DFPT permittivity and Born charges with their ground state (22 atoms, 192 k-points, further k-points of its own for the field's response, spin-polarised): 2.9 min on 16 vCPUs (Intel Xeon).", "phono3py and FourPhonon, phonon Boltzmann transport with three-phonon scattering and randomly sampled four-phonon processes, after a fit of force constants to given forces (22 atoms, 250 three-phonon q-points): 4.2 min on 16 vCPUs (AMD EPYC).", "Together these used 120 vCPU-hours."]}}